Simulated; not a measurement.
{"formula": "Mn5Co6Ga", "space_group": "Cmmm", "property": "surface energy and work function", "of": {"face": "(0 1 0)", "terminations": ["Mn2Co2, with Mn2Co2 at 1.99 Å beneath it as cut", "MnCo2Ga, with Mn2Co2 at 2.01 Å beneath it as cut"]}, "method": {"name": "r²SCAN on a slab", "program": "dft", "known_error": "In our r²SCAN tests on four faces of Fe and Ni, work functions were 0.25 to 1.0 eV too low, and Fe's mean surface energy matched measurement; other magnets' are untested."}, "notes": ["The slab was started in the crystal's magnetic order, and no other was tried at the face.", "The surface stress is rough: in our test on one face of a metal, it went from 0.8 to 1.9 N/m with the mesh and the thickness.", "The moments are sizes, for each element's outermost atoms, however deep those lie. Each is within a sphere whose radius is about 0.4 of its atom's shortest bond, so a change in that bond at the face changes the value by that alone.", "The slab's two sides differ, so its energy and stress are their means, and any pair of numbers is in the order of the terminations.", "The slab is bare and stoichiometric. A learned potential (PET-OMat) chose its cut and starting positions, from which r²SCAN relaxed it, with its middle held. A reconstruction may have been missed, and no other thickness was tried.", "The remaining notes are on the crystal's structure and ground state.", "r²SCAN puts the magnetic metals Cr, Fe and Co too low in energy beside many of their compounds, so one that has been made can seem unstable, most of all where that element is among its competing phases.", "r²SCAN can give a metal moments that are too large, or that the real one lacks, and can choose the wrong order.", "r²SCAN's large moments on Mn made several metals' volumes over 5% too large in our tests."], "structure": {"cell": {"a": 4.006, "b": 12.036, "c": 5.69}, "sites": [["Mn", "2a", 0, 0, 0], ["Mn", "4i", 0, 0.333, 0], ["Mn", "4j", 0, 0.3352, 0.5], ["Co", "4l", 0, 0.5, 0.2423], ["Co", "8n", 0, 0.1683, 0.2476], ["Ga", "2d", 0, 0, 0.5]], "relaxed_in": "r²SCAN", "starting_structure": "a calculated one from the Alexandria database", "slab": {"atoms": 24, "thickness_A": 12.0, "surface_cell": {"a": 4.01, "b": 5.69, "gamma": 90.0}}}, "values": {"mean_surface_energy_J_per_m2": 2.18, "work_function_eV": [4.35, 4.61], "mean_tensile_surface_stress_averaged_over_directions_N_per_m": -0.9, "outer_atoms_move_out_from_slab_middle_A": [{"Mn": -0.05, "Co": 0.09}, {"Mn": -0.02, "Ga": -0.02, "Co": 0.03}], "moment_within_spheres_of_topmost_atoms_μB": [{"Mn": 3.52, "Co": 1.78}, {"Mn": 3.54, "Co": 1.57}], "their_moment_within_spheres_in_the_crystal_μB": [{"Mn": 2.96, "Co": 1.13}, {"Mn": 2.95, "Co": 0.85}]}, "ground_state": {"method": "r²SCAN", "program": "dft", "energy_above_hull_meV_per_atom": 53, "magnetic_order": "ferromagnetic"}, "notes_on_the_results": {"notes": ["The cut breaks 26.3 Mn–Co (2.44 to 2.47 Å), 17.6 Co–Co (2.85 Å), 8.8 Co–Ga (2.48 Å), 8.8 Mn–Ga (2.82 Å) and 8.8 Mn–Mn (2.84 Å) bonds per nm², for the two new faces together."]}, "run_times": {"this_property": ["The learned potential PET-OMat, first guess at the structure, which DFT may not use (12 atoms): 14 s on 4 vCPUs (Intel Xeon).", "The learned potential PET-OMat, screening and relaxations of candidate slabs, 3 runs (at most 96 atoms): from 21 s (1 face) to 2.9 min (13 faces) on 16 vCPUs, summing to 4.3 min.", "r²SCAN relaxation in a fixed cell (24 atoms, 63 k-points, spin-polarised, cell with vacuum, 6 steps): 4.0 min on 4 vCPUs (Intel Xeon 6975P-C).", "r²SCAN relaxation in a fixed cell (24 atoms, 81 k-points, spin-polarised, cell with vacuum, 8 steps): 1.8 min on 16 vCPUs (Intel Xeon 6975P-C).", "r²SCAN single point, 3 runs (spin-polarised): from 2.0 min (12 atoms, 2,352 k-points) to 4.3 min (24 atoms, 140 k-points, cell with vacuum) on 4 vCPUs, summing to 8.5 min.", "r²SCAN single point, 2 runs (spin-polarised): 2.1 min (24 atoms, 196 k-points, cell with vacuum) and 2.1 min (12 atoms, 1,650 k-points) on 16 vCPUs.", "r²SCAN relaxation in a fixed cell (72 atoms, 21 k-points, spin-polarised, cell with vacuum, 6 steps): 3.1 min on 16 vCPUs (AMD EPYC).", "r²SCAN single point (72 atoms, 50 k-points, spin-polarised, cell with vacuum): 3.3 min on 16 vCPUs (AMD EPYC).", "Together these used 5.3 vCPU-hours.", "These runs were for 3 cuts of its faces together."]}}